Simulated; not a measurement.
{"formula": "YbPdH3", "space_group": "Pm-3m", "property": "electron–phonon coupling and superconductivity", "method": {"name": "Harmonic phonons and their coupling to the electrons by linear response in r²SCAN, without spin–orbit coupling, and then the isotropic Eliashberg equations, with an assumed μ* of 0.13, the conventional value (arXiv:cond-mat/9604124), which we take at the phonons' root mean square energy", "program": "dft", "known_error": "In our tests on 39 superconductors it gave 0.3 to 5.5 times the measured transition temperature, and typically 1.3 times, on 20 its λ was typically 1.5 times the value inferred from experiment, and a few metals that hardly superconduct, or don't, got transitions of up to 12 K, but no crystal in those tests has f electrons among its bands."}, "notes": ["The mesh of phonons stands for a supercell 13 Å wide. The electrons' smearing of 0.4 eV, with which the phonons were calculated, can hide a weak charge-density wave. For the sums over the Fermi surface, the phonons and their coupling were interpolated onto a much denser mesh.", "A transition temperature of zero means that none was found down to 0.1 K.", "The remaining notes are on the crystal's structure and ground state.", "r²SCAN binds trivalent Yb too weakly, by about 0.6 eV for each Yb atom beyond its usual error, and divalent YbCl₂ by 0.4, in our tests against measurement. It also puts Yb's filled 4f levels too high, which narrows the gap of a compound of divalent Yb or closes it."], "caution": "Some of these results are doubtful; see the notes after them.", "structure": {"cell": {"a": 3.692}, "sites": [["Yb", "1a", 0, 0, 0], ["Pd", "1b", 0.5, 0.5, 0.5], ["H", "3c", 0, 0.5, 0.5]], "relaxed_in": "r²SCAN", "starting_structure": "a calculated one from the Materials Project"}, "values": {"electron_phonon_coupling_lambda": 0.23, "lambda_by_the_element_that_moves": {"Yb": 0.03, "Pd": 0.02, "H": 0.18}, "three_lowest_branches_share_of_lambda_percent": 10, "most_strongly_coupled_share_of_the_zone_that_gives_half_of_lambda_percent": 41, "superconducting_temperature_K": 0.0, "superconducting_temperature_at_other_mu_star_K": {"0.10": 0, "0.16": 0}, "superconducting_temperature_anisotropic_K": 0.54, "sommerfeld_coefficient_with_phonon_enhancement_mJ_per_K2_per_mol_of_formula_units": 3.2, "states_of_both_spins_at_fermi_level_per_eV_per_atom": 0.22, "plasma_energy_eV": 4.4, "root_mean_square_fermi_speed_1e6_m_per_s": 0.58, "coupling_weighted_logarithmic_mean_phonon_energy_meV": 56, "coupling_weighted_root_mean_square_phonon_energy_meV": 83, "lambda_times_mean_square_phonon_energy_meV2": 1600, "phonon_energy_below_which_half_of_lambda_lies_meV": 82, "highest_phonon_energy_meV": 170}, "ground_state": {"method": "r²SCAN", "program": "dft", "energy_above_hull_meV_per_atom": 12, "magnetic_order": "none"}, "notes_on_the_results": {"notes": ["The density of states is averaged over much less than 0.1 eV, and a mean over that range differs from it.", "The anisotropic transition temperature is from equations that let the gap vary over the Fermi surface, and follow the density of states away from the Fermi level. Its large difference from the isotropic one may rest on the coupling between a few states, which the mesh may not resolve.", "With an eighth of the points on the mesh for the Fermi surface, λ comes out 4% lower. The full mesh's density of states is within 3% of the converged one. The phonons' own mesh wasn't refined.", "r²SCAN treats the f electrons of Yb as ordinary band electrons, which is wrong where they are nearly localised. Their repulsion, which is left out, makes them heavier, and can break pairs or bind them without phonons, so the real heat capacity and transition may be quite different. Semilocal functionals put Yb's filled 4f levels too high, which makes metals of some of its compounds that are really insulators, and this may be one. Spin–orbit coupling is left out, which may matter with Yb.", "The remaining notes are on the crystal's structure and ground state.", "Spin–orbit coupling takes the ground state's density of states at the Fermi level from 0.26 to 1.61 per eV per atom. So large a change may come from a sharp peak, and is then unreliable."]}, "run_times": {"this_property": ["r²SCAN single point, 2 runs (5 atoms): 4 s (256 k-points) and 6 s (2,048 k-points) on 4 vCPUs (Intel Xeon).", "r²SCAN relaxation (5 atoms, 686 k-points, 2 steps): 5 s on 4 vCPUs (Intel Xeon).", "r²SCAN DFPT electron–phonon coupling with its ground state, Boltzmann resistivity and Eliashberg equations (5 atoms, 864 k-points, 32-point q-mesh, 16,384-point fine k- and q-mesh): 43 min on 32 vCPUs (AMD EPYC).", "Together these used 23 vCPU-hours."]}}